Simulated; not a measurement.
{"material": "amorphous W₇₄P₁₈Pt₈", "family": "amorphous metals", "design": {"base": "W", "second": "P", "second_percent": 18, "third": "Pt", "third_percent": 8, "fourth": null, "fourth_percent": 0}, "nominal_atomic_percent": {"P": 18.0, "Pt": 8.0, "W": 74.0}, "method": "One cell of this glass, which learned potentials quenched from the melt and DFT then relaxed. One cell's values scatter about the glass's. So fast a quench leaves more disorder than a real glass has, and the composition may really crystallise or unmix. VASP then calculated the cells in r²SCAN at one k-point, without spin. A cell counts as relaxed if no force is over 0.15 eV/Å. For the moduli, our DFT code relaxed the atoms of this cell further, to a tolerance of 0.01 eV/Å, in r²SCAN at one k-point, at VASP's volume and with spin treated as in VASP. No atom moved by more than 0.02 Å. Our DFT code then relaxed the atoms again under each of six strains, at ±1%. A cell gives no moduli if an atom then moves by over 0.15 Å. One k-point is coarse for a metal, so a finer mesh could move the moduli either way. The moduli are Voigt's averages, an upper bound. Neighbours are counted within the mean of their solid-angle shells (but within 0.4 Å of the sum of their covalent radii for a pair of B or P with B, Si, P or Ge), and their means are over the atoms. The mean bond length averages each kind of bond's median. The formation energy is from the elements' crystals and molecules, whose runs had their own cutoff and k-meshes, with no correction.", "check_against_measurements": {"summary": "Against measurements on amorphous metals, this method's mean error, and its root-mean-square error in a change, were: density 3% high and 9% (31 cases); Young's modulus 9% low and 17% (58 cases, and 2 with no value). Over amorphous materials of all sorts, they were 1% high and 2% for 50 bond lengths, and 1% high and 13% for 53 coordination numbers. No formation energy or thermal conductivity was compared. Magnetisations were compared almost only for alloys rich in Fe, Co and Ni. The spins start parallel, so a dilute alloy can keep a moment here and really be no ferromagnet, as Co₄₅Y₅₅ did, with 0.12 T. Moduli for which DFT relaxed the atoms under strain, as here, weren't compared with measurements. In those that were, a learned potential proposed how the atoms shift, which relaxes them less fully, and so gives stiffer values. So this record's method is probably further below measured moduli, on average, than that comparison shows.", "properties": {"density": {"bar": "missed, with an error in a change of 9%, against a bar of 5.5% and 80% for predicting no change", "least_change_taken_as_resolved": "10%"}, "Young's modulus": {"bar": "unchecked", "least_change_taken_as_resolved": "22%"}}}, "atoms_in_the_cell": {"P": 18, "Pt": 8, "W": 74}, "density_g_per_cm3": 16.778, "youngs_modulus_gpa": 168.216, "mean_coordination": 11.84, "mean_bond_length_angstrom": 2.797, "formation_energy_ev_per_atom": 0.154, "bulk_modulus_gpa": 268.23, "shear_modulus_gpa": 60.272, "failures": [], "structure_from_the_learned_potential": {"cubic_cell_side_angstrom": 11.595, "positions_angstrom": {"P": [[8.333, 1.994, 9.45], [10.959, 1.929, 7.497], [3.477, 7.01, 8.192], [10.253, 7.684, 8.337], [7.128, 8.735, 7.541], [8.064, 0.842, 1.57], [4.46, 2.948, 2.783], [2.399, 5.629, 3.673], [2.238, 1.665, 10.206], [5.768, 6.079, 1.499], [6.343, 6.428, 9.332], [1.131, 9.239, 6.898], [5.724, 9.872, 9.95], [7.508, 2.322, 5.65], [5.775, 6.276, 5.526], [11.45, 11.353, 0.632], [4.045, 2.783, 7.311], [9.235, 5.273, 4.317]], "Pt": [[2.862, 1.39, 3.626], [9.943, 2.881, 2.071], [9.129, 8.556, 3.728], [9.637, 10.038, 8.274], [2.798, 8.326, 3.626], [7.494, 3.283, 0.872], [8.091, 8.173, 1.23], [0.282, 8.969, 0.638]], "W": [[5.72, 8.733, 5.103], [0.167, 9.125, 3.345], [7.025, 10.221, 2.927], [1.773, 10.667, 4.903], [9.443, 5.641, 1.842], [10.17, 7.052, 11.24], [11.27, 5.492, 9.301], [3.303, 6.187, 1.382], [5.41, 10.459, 7.458], [3.382, 6.397, 5.829], [7.442, 4.653, 6.278], [5.279, 8.281, 2.409], [0.026, 0.981, 2.948], [2.723, 3.75, 5.453], [6.813, 3.977, 9.644], [5.249, 2.778, 5.056], [2.146, 3.687, 2.205], [6.279, 1.995, 7.802], [1.525, 6.871, 10.706], [0.83, 1.735, 5.359], [4.292, 3.037, 9.747], [9.273, 3.578, 7.921], [5.861, 1.067, 2.483], [7.511, 5.862, 11.498], [4.7, 10.673, 0.567], [10.6, 8.605, 5.965], [0.432, 9.03, 9.453], [2.901, 8.618, 0.689], [0.753, 6.772, 2.046], [3.6, 1.509, 0.751], [8.818, 0.772, 6.987], [9.721, 9.912, 10.92], [7.302, 10.542, 0.224], [4.26, 5.883, 10.297], [11.524, 11.299, 6.974], [7.261, 6.515, 3.445], [1.077, 6.996, 7.597], [11.587, 4.544, 3.758], [11.575, 4.707, 0.645], [5.069, 4.938, 7.558], [2.345, 10.873, 8.182], [3.521, 8.948, 9.647], [0.728, 6.839, 4.892], [6.226, 0.199, 5.268], [7.494, 11.321, 9.185], [9.652, 10.542, 1.997], [3.446, 9.024, 6.429], [8.478, 0.964, 3.879], [4.955, 3.936, 0.62], [2.044, 10.946, 11.011], [2.241, 4.122, 11.086], [4.347, 0.348, 9.526], [4.793, 5.173, 3.568], [7.482, 3.684, 3.491], [5.578, 7.951, 11.4], [6.236, 1.434, 10.999], [2.012, 10.855, 2.095], [8.058, 7.268, 5.863], [0.042, 2.946, 9.677], [9.456, 4.005, 10.846], [8.159, 10.076, 5.811], [0.747, 1.968, 0.588], [0.396, 4.099, 6.828], [11.514, 0.249, 9.652], [7.861, 8.35, 9.904], [2.407, 4.752, 8.401], [3.666, 0.628, 6.161], [10.177, 5.879, 6.499], [9.888, 2.969, 5.139], [1.878, 1.915, 7.834], [8.639, 5.989, 8.824], [9.53, 1.156, 11.347], [10.375, 11.056, 4.615], [4.297, 10.586, 3.709]]}}, "structure_relaxed_by_dft": {"cubic_cell_side_angstrom": 11.588, "positions_angstrom": {"P": [[8.329, 1.911, 9.454], [11.001, 1.988, 7.407], [3.592, 7.048, 8.069], [10.25, 7.65, 8.298], [7.099, 8.697, 7.631], [8.068, 0.918, 1.608], [4.482, 2.834, 2.546], [2.461, 5.692, 3.601], [2.207, 1.596, 10.092], [5.745, 6.064, 1.624], [6.294, 6.37, 9.715], [1.147, 9.272, 7.005], [5.656, 9.926, 10.126], [7.521, 2.334, 5.761], [5.742, 6.26, 5.43], [11.499, 11.334, 0.747], [4.113, 3.086, 7.09], [9.239, 5.162, 4.225]], "Pt": [[2.854, 1.325, 3.571], [9.987, 2.995, 1.977], [9.071, 8.578, 3.749], [9.606, 9.976, 8.332], [2.712, 8.306, 3.528], [7.517, 3.171, 0.844], [8.099, 8.212, 1.291], [0.301, 9.004, 0.687]], "W": [[5.827, 8.735, 5.14], [0.06, 9.083, 3.348], [6.977, 10.125, 3.021], [1.652, 10.641, 4.931], [9.673, 5.848, 1.903], [10.167, 7.08, 11.193], [11.181, 5.47, 9.23], [3.308, 6.135, 1.318], [5.336, 10.39, 7.488], [3.406, 6.321, 5.818], [7.425, 4.672, 6.17], [5.2, 8.309, 2.508], [0.026, 1.064, 2.914], [2.614, 3.724, 5.313], [6.905, 3.933, 9.708], [5.297, 2.621, 4.865], [2.164, 3.685, 2.24], [6.154, 1.93, 7.768], [1.394, 6.825, 10.629], [0.815, 1.718, 5.313], [4.304, 3.066, 9.598], [9.201, 3.532, 7.903], [5.791, 0.872, 2.505], [7.605, 5.815, 0.124], [4.654, 10.619, 0.958], [10.662, 8.601, 5.929], [0.427, 9.151, 9.5], [2.841, 8.506, 0.455], [0.718, 6.768, 2.031], [3.624, 1.573, 0.554], [8.808, 0.788, 7.109], [9.72, 9.904, 10.957], [7.29, 10.594, 0.333], [3.935, 6.072, 10.304], [11.424, 11.286, 7.003], [7.277, 6.456, 3.435], [1.057, 7.018, 7.584], [0.049, 4.454, 3.782], [0.124, 4.674, 0.615], [5.35, 5.155, 7.827], [2.352, 10.977, 8.146], [3.542, 8.971, 9.494], [0.761, 6.765, 4.9], [6.302, 0.116, 5.405], [7.419, 11.244, 9.166], [9.633, 10.598, 2.045], [3.39, 8.977, 6.347], [8.35, 0.941, 3.922], [4.984, 4.007, 0.524], [2.06, 10.914, 10.989], [2.317, 4.034, 10.966], [4.355, 0.354, 9.498], [4.77, 4.967, 3.571], [7.472, 3.627, 3.403], [5.597, 7.965, 11.484], [6.258, 1.414, 10.967], [2.141, 10.754, 2.129], [8.011, 7.306, 5.907], [0.031, 2.957, 9.603], [9.5, 4.064, 10.915], [8.272, 10.072, 5.941], [0.818, 1.947, 0.528], [0.38, 4.214, 6.74], [11.504, 0.274, 9.619], [7.798, 8.386, 10.0], [2.47, 4.779, 8.244], [3.639, 0.678, 6.124], [10.066, 5.856, 6.407], [9.897, 2.898, 5.05], [1.977, 2.046, 7.778], [8.486, 6.048, 8.771], [9.58, 1.152, 11.372], [10.35, 11.157, 4.606], [4.242, 10.524, 3.886]]}}, "run_times": ["tight r²SCAN relaxation in our DFT code, 6 runs (100 atoms): 42 to 125 s each on 16 vCPUs (AMD EPYC, Intel Xeon).", "r²SCAN relaxations in our DFT code at a strain of each sign, 17 runs (100 atoms): 76 to 337 s each on 16 vCPUs (AMD EPYC, Intel Xeon)."]}